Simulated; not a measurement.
{"formula": "Ni3Pt4Sb", "space_group": "I4/mmm", "property": "relaxed structure and formation energy", "method": {"name": "r²SCAN", "program": "our DFT code", "known_error": "On magnetic metals in our tests, it missed measured formation enthalpies by 0.08 eV per atom and volumes by 2% on average. Its competing phases and elements may have used any of our builds. Put on one zero, their energies agreed within 0.13 meV per atom in nine of ten, but about one magnetic run in fifty ended in another state."}, "notes": ["A learned potential took the relaxation's first steps, and DFT finished it. No distortion of lower symmetry was looked for, except any that an order of spins or orbitals brings, so the crystal may be unstable against one.", "The values with spin–orbit coupling rest on a further run, with no atom moved and the spins started along c. All the others leave it out. In our tests on six compounds, our DFT code and VASP differed by 0.01 eV per atom on average in the coupling's effect on the formation energy.", "The hull is built from a list of measured and predicted phases of these elements, in the same method. Most of those were relaxed by a learned potential and then loosely by DFT, which in a few left the potential's cell as it was.", "In our tests the cohesive energies of 22 transition metals missed by 0.4 eV per atom on average, and a compound carries its elements' errors in proportion.", "The states at the Fermi level are averaged over about 0.1 eV.", "A label such as Ni1 counts that element's sites, in the structure's order.", "The formation energy is relative to ferromagnetic fcc Ni, fcc Pt and rhombohedral Sb.", "Our list of phases has no other structure of this formula, so none was compared.", "r²SCAN can give a metal moments that are too large, or that the real one lacks, and can choose the wrong order."], "caution": "Some of these results are doubtful; see the notes after them.", "structure": {"cell": {"a": 3.925, "c": 14.78}, "sites": [["Ni", "2a", 0, 0, 0], ["Ni", "4e", 0, 0, 0.2483], ["Pt", "8g", 0, 0.5, 0.1326], ["Sb", "2b", 0, 0, 0.5]], "relaxed_in": "r²SCAN", "before_relaxation": {"source": "a calculated one from the Alexandria database", "space_group": "I4/mmm", "cell": {"a": 3.963, "c": 14.829}, "sites": [["Ni", "2a", 0, 0, 0], ["Ni", "4e", 0, 0, 0.2487], ["Pt", "8g", 0, 0.5, 0.1315], ["Sb", "2b", 0, 0, 0.5]]}}, "values": {"formation_energy_eV_per_atom": -0.149, "energy_above_hull_meV_per_atom": 60, "cohesive_energy_eV_per_atom": 5.05, "band_gap_eV": 0.0, "states_at_fermi_level_per_eV_per_atom": 0.9, "unenhanced_sommerfeld_coefficient_mJ_per_K2_per_mol_of_atoms": 2.11, "density_g_per_cm3": 15.73, "volume_Å3_per_atom": 14.23, "magnetic_order": "ferromagnetic", "kind_of_order_is_decided_in_this_method": false, "net_moment_μB_per_formula_unit": 3.05, "formation_energy_with_spin_orbit_eV_per_atom": -0.129, "band_gap_with_spin_orbit_eV": 0.0, "states_at_fermi_level_with_spin_orbit_per_eV_per_atom": 0.84, "dimensions_of_bonding": 3, "is_polar": false, "nearest_neighbours_Å": {"Ni–Pt": 2.6, "Pt–Sb": 2.77}, "neighbours": {"Ni1": "8 Pt at 2.77 Å and 4 Sb at 2.78 Å [cuboctahedron]", "Ni2": "8 Pt (4 at 2.60 and 4 at 2.64 Å) and 4 Ni at 2.78 Å [cuboctahedron]", "Pt": "6 Ni (2 at 2.60, 2 at 2.64 and 2 at 2.77 Å), 2 Sb at 2.77 Å and 4 Pt at 2.78 Å [cuboctahedron]", "Sb": "8 Pt at 2.77 Å and 4 Ni at 2.78 Å [cuboctahedron]"}, "shortest_distances_of_other_pairs_Å": {"Sb–Sb": 3.92}, "lowest_mixture_of_other_formulas": [{"formula": "NiPt", "space_group": "P4/mmm", "share_of_atoms": 0.75, "formation_energy_eV_per_atom": -0.132, "structure_is_from": "the Materials Project"}, {"formula": "Pt3Sb2", "space_group": "R32", "share_of_atoms": 0.156, "formation_energy_eV_per_atom": -0.387, "structure_is_from": "our own calculations"}, {"formula": "PtSb2", "space_group": "Pa-3", "share_of_atoms": 0.094, "formation_energy_eV_per_atom": -0.53, "structure_is_from": "the Materials Project"}], "energy_above_that_mixture_meV_per_atom": 60}, "notes_on_the_results": {"notes": ["The magnetic order is undecided, since the lowest states are too close to rank with confidence."]}, "run_times": {"relaxation_and_ground_state": ["The learned potential PET-OMat, first guess at the structure, which DFT may not use (8 atoms): 18 s on 4 vCPUs (AMD EPYC).", "Our DFT code, r²SCAN single point, 12 runs: from 9 s (8 atoms, 72 k-points, spin-polarised) to 47 s (16 atoms, 196 k-points, spin-polarised, light settings) on 4 vCPUs, summing to 5.0 min.", "Our DFT code, r²SCAN single point, 6 runs (spin-polarised): from 15 s (16 atoms, 200 k-points, light settings) to 67 s (32 atoms, 128 k-points, light settings) on 16 vCPUs (AMD EPYC), summing to 3.5 min.", "Our DFT code, r²SCAN relaxation, 3 runs (spin-polarised): from 12 s (8 atoms, 400 k-points, 5 steps) to 47 s (16 atoms, 400 k-points, 4 steps) on 16 vCPUs (AMD EPYC), summing to 75 s.", "Our DFT code, r²SCAN single point with band energies (8 atoms, 800 k-points, bands at 172 k-points, spin-polarised): 19 s on 16 vCPUs (AMD EPYC).", "Our DFT code, r²SCAN single point with density of states (8 atoms, 243 k-points, 1,944-point k-mesh for the density of states, spin-polarised): 17 s on 16 vCPUs (AMD EPYC).", "Our DFT code, r²SCAN+SOC single point with density of states (8 atoms, 243 k-points, 1,944-point k-mesh for the density of states): 29 s on 16 vCPUs (AMD EPYC).", "Together these used 1.9 vCPU-hours."]}}